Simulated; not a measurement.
{"formula": "ZnTe", "space_group": "P6_3mc", "property": "electric field gradients and quadrupole couplings", "method": {"name": "r²SCAN+rVV10", "program": "dft", "known_error": "In our tests on 74 crystals, 83 quadrupole couplings of various elements lay typically 10% from the measured ones, and within 25% four times in five, though small ones can be far off."}, "notes": ["The gradients are for atoms at rest. Vzz is the tensor's principal value of largest size. A coupling is the size of eQVzz/h, for the isotope's tabulated quadrupole moment Q (Stone, IAEA, INDC(NDS)-0833, 2021). A site's number counts its element's sites in the structure's order.", "Spin–orbit coupling is left out, which can move the gradients at and beside Te. In our tests it moved some heavy elements' by next to nothing, and Bi's in Bi₂Se₃ by over half.", "The remaining notes are on the crystal's structure and ground state.", "A crystal with this formula and space group has been made, but this one began from another, predicted structure, and needn't have the same arrangement of atoms.", "The gap in r²SCAN+rVV10 is typically 20 to 30% too narrow, by our tests.", "With spin–orbit coupling a gap in r²SCAN+rVV10 is usually too narrow, so it needn't be nearer the real one than the gap without."], "values": {"sites": {"Zn1": {"Vzz_1e21_V_per_m2": -0.011, "asymmetry": 0.0, "Vzz_axis": "along c (towards a neighbouring Te)", "isotope": "67Zn", "quadrupole_coupling_size_MHz": 0.032, "highest_NQR_line_MHz": 0.01}, "Zn2": {"Vzz_1e21_V_per_m2": -0.007, "asymmetry": 0.0, "Vzz_axis": "along c (towards a neighbouring Te)", "isotope": "67Zn", "quadrupole_coupling_size_MHz": 0.021, "highest_NQR_line_MHz": 0.006}, "Zn3": {"Vzz_1e21_V_per_m2": 0.0}, "Zn4": {"Vzz_1e21_V_per_m2": 0.0}, "Te1": {"Vzz_1e21_V_per_m2": 0.192, "asymmetry": 0.0}, "Te2": {"Vzz_1e21_V_per_m2": 0.5, "asymmetry": 0.0}, "Te3": {"Vzz_1e21_V_per_m2": 0.25, "asymmetry": 0.0}, "Te4": {"Vzz_1e21_V_per_m2": 0.74, "asymmetry": 0.0}}}, "structure": {"cell": {"a": 4.297, "c": 28.127}, "sites": [["Zn", "2a", 0, 0, 0], ["Zn", "2b", "1/3", "2/3", 0.1248], ["Zn", "2b", "1/3", "2/3", 0.3752], ["Zn", "2b", "1/3", "2/3", 0.7499], ["Te", "2a", 0, 0, 0.0936], ["Te", "2b", "1/3", "2/3", 0.2184], ["Te", "2b", "1/3", "2/3", 0.4687], ["Te", "2b", "1/3", "2/3", 0.8438]], "relaxed_in": "r²SCAN+rVV10", "starting_structure": "a guess, made by putting other elements into another crystal's structure, and relaxing or resizing it with learned potentials"}, "ground_state": {"method": "r²SCAN+rVV10", "program": "dft", "energy_above_hull_meV_per_atom": 0, "magnetic_order": "none"}, "notes_on_the_results": {"notes": ["At Zn3 and Zn4, Vzz is under 0.005 in size, and is counted as zero."]}, "run_times": {"this_property": ["r²SCAN+rVV10 single point with electric field gradients (16 atoms, 162 k-points): 55 s on 4 vCPUs (AMD EPYC)."]}}